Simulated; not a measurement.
{"formula": "ZrSiO4", "space_group": "I4_1/amd", "property": "the band gap in LAK, TASK, mTASK or HLE17, semilocal stand-ins for a hybrid", "method": {"name": "a meta-GGA made for gaps, starting from the crystal as relaxed in r²SCAN", "program": "VASP 6.6.1", "settings": {"functional": "HLE17"}, "run_in": "HLE17", "in_general": "Each meta-GGA is self-consistent on the ground state's structure and magnetic order, without spin–orbit coupling. In our tests against measured gaps, mean errors for s–p semiconductors and wide-gap insulators were: TASK +0.1 and −0.5 eV, mTASK +0.4 and +0.5, LAK −0.2 and −2.4, HLE17 −0.3 and −1.7, and r²SCAN −0.6 and −2.5. All were low for oxides with empty d shells, and TASK averaged −0.7 in oxides and fluorides. VASP gives the levels, and our own scripts find the band edges. Any check in GPAW calls Libxc through a wrapper of our own for LAK and HLE17, and makes some of its PAW files afresh.", "caveats": ["HLE17's authors scaled its exchange and correlation empirically, partly to match semiconductors' measured band gaps, and this crystal may have been among those used."]}, "values": {"band_gap_in_HLE17_in_eV": 4.91, "excess_of_the_least_direct_gap_over_the_band_gap_in_HLE17_in_eV": 0.11}, "structure": {"origin_choice": 2, "cell": {"a": 6.624, "c": 5.988}, "sites": [["Zr", "4a", 0, 0.75, 0.125], ["Si", "4b", 0, 0.25, 0.375], ["O", "16h", 0, 0.066, 0.1959]], "relaxed_in": "r²SCAN", "starting_structure": "a measured one from the Crystallography Open Database"}, "notes_on_the_results": {"notes": ["Band gap in HLE17, by VASP, on the structure that r²SCAN gave: 4.91 eV, indirect, from Γ to a point near k = (0.42, 0.38, 0.46). The least direct gap is 5.02 eV, at Γ. Here k is in the reciprocal axes of the conventional cell.", "Band gap in r²SCAN itself, by our DFT code in the ground state: 5.24 eV, indirect, from Γ to a point near k = (0.42, 0.39, 0.45)."]}, "run_times": {"this_calculation": ["VASP, HLE17 ground state and band-edge search (12 atoms, 4×4×4 k-mesh): 81 s on 16 vCPUs (AMD EPYC)."]}}